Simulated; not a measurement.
{"formula": "NiCr(PO4)2", "space_group": "P2_1/m", "property": "altermagnetism and spin splitting", "method": {"name": "r²SCAN+U (U = 2.4 eV on Ni and 1 eV on Cr)", "program": "dft", "known_error": "Its classing of a given order agreed with a second analysis for all 137 antiferromagnets in our tests, so it is as sure as the calculated order and structure."}, "notes": ["In the calculated order, spins are opposed in half of the Cr–Ni pairs at 3.68 Å and in half at 3.77 Å. The real crystal's pattern can be another.", "The remaining notes are on the crystal's structure and ground state.", "In our tests on oxides, the gap in r²SCAN with a U missed measured ones by 0.5 eV on average, and was about as often too wide as too narrow.", "r²SCAN+U can choose the wrong magnetic order, or give one to a crystal that really has none."], "caution": "The crystal's structure or ground state is in some doubt; see the notes after the results.", "values": {"is_altermagnet": false, "largest_spin_moment_within_a_sphere_μB": 1.81}, "structure": {"cell": {"a": 4.744, "b": 5.689, "c": 9.75, "beta": 88.8}, "sites": [["Ni", "2e", 0.0478, 0.25, 0.2319], ["Cr", "2e", 0.4679, 0.25, 0.7288], ["P", "2e", 0.5843, 0.25, 0.4077], ["P", "2e", 0.8814, 0.25, 0.906], ["O", "2e", 0.1949, 0.25, 0.8676], ["O", "2e", 0.2706, 0.25, 0.3975], ["O", "2e", 0.6563, 0.25, 0.5626], ["O", "2e", 0.8383, 0.25, 0.0573], ["O", "4f", 0.2764, 0.5448, 0.1693], ["O", "4f", 0.2657, 0.5374, 0.6643]], "relaxed_in": "r²SCAN+U (U = 2.4 eV on Ni and 1 eV on Cr)", "starting_structure": "a calculated one from the Materials Project"}, "ground_state": {"method": "r²SCAN+U", "program": "dft", "energy_above_hull_meV_per_atom": 66, "magnetic_order": "antiferromagnetic"}, "notes_on_the_results": {"notes": ["It isn't an altermagnet, since a translation takes one spin's atoms to the other's, which makes the two spins' bands the same at every k-point. None of the orders that were searched is one.", "The remaining notes are on the crystal's structure and ground state.", "In its magnetic order, a distortion shifts atoms by up to 0.04 Å, which is averaged out in the structure that is given."]}}